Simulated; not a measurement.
{"formula": "Li(N2H4)(BH4)", "space_group": "Cc", "property": "refractive index and optical absorption", "method": {"name": "r²SCAN+rVV10 by independent particles, moved to HSE06's gap, without excitons, local fields, phonons or spin–orbit coupling", "program": "dft", "known_error": "In our tests on 54 crystals with direct gaps over 1.2 eV, it missed the refractive index measured below the gap by 3% on average, while Abbe numbers were about a quarter too high, and absorption near the edge was often only half the measured."}, "notes": ["Local fields would lower the index and the absorption most for light polarised perpendicular to its chains.", "The onsets share the error of HSE06's gap. In our tests on 19 crystals other than halides to which it gave over 6 eV, HSE06 missed the measured gap, mostly an edge of absorption, by 0.65 eV on average, and was usually too narrow.", "Coordinates of k are in the reciprocal axes of the conventional cell.", "The remaining notes are on the crystal's structure and ground state.", "The gap in r²SCAN+rVV10 is typically 20 to 30% too narrow, by our tests."], "caution": "The crystal's structure or ground state is in some doubt; see the notes after the results.", "values": {"refractive_index_at_long_wavelengths": 1.56, "electronic_permittivity": 2.42, "refractive_index_at_589_nm": 1.57, "refractive_index_at_589_nm_by_polarisation": {"along b": 1.56, "at 4° from c": 1.56, "nearly perpendicular to the bc plane": 1.58}, "birefringence_at_long_wavelengths": 0.018, "birefringence_at_589_nm": 0.019, "abbe_number": 57, "onset_of_direct_absorption_at_1_per_μm_eV": 7.66, "onset_above_band_gap_eV": 0.04, "onset_of_direct_absorption_at_10_per_μm_eV": 7.91, "direct_absorption_at_589_nm_per_μm": 0, "efficiency_of_an_ideal_solar_cell_0.5_μm_thick_by_direct_absorption_percent": 0.0}, "structure": {"cell": {"a": 11.78, "b": 6.549, "c": 9.898, "beta": 103.78}, "sites": [["Li", "4a", 0, 0.1143, 0], ["Li", "4a", 0.2526, 0.3429, 0.969], ["B", "4a", 0.0538, 0.3127, 0.8157], ["B", "4a", 0.3084, 0.3093, 0.5237], ["N", "4a", 0.1289, 0.1752, 0.1734], ["N", "4a", 0.2434, 0.176, 0.1436], ["N", "4a", 0.3874, 0.2364, 0.8869], ["N", "4a", 0.5002, 0.3013, 0.9694], ["H", "4a", 0.006, 0.2517, 0.5677], ["H", "4a", -0.0112, 0.164, 0.8014], ["H", "4a", 0.0652, 0.2732, 0.4373], ["H", "4a", 0.0697, 0.3811, 0.9339], ["H", "4a", 0.1134, 0.3209, 0.2005], ["H", "4a", 0.1299, 0.0861, 0.2583], ["H", "4a", 0.1463, 0.2599, 0.7907], ["H", "4a", 0.2587, 0.373, 0.4083], ["H", "4a", 0.2597, 0.0293, 0.1189], ["H", "4a", 0.2371, 0.2524, 0.5861], ["H", "4a", 0.3056, 0.2128, 0.231], ["H", "4a", 0.3763, 0.3039, 0.7919], ["H", "4a", 0.3657, 0.4474, 0.5914], ["H", "4a", 0.374, 0.1706, 0.5101], ["H", "4a", 0.3902, 0.0832, 0.8691], ["H", "4a", 0.5079, 0.0555, 0.2335]], "relaxed_in": "r²SCAN+rVV10", "starting_structure": "a measured one from the Crystallography Open Database"}, "ground_state": {"method": "r²SCAN+rVV10", "program": "dft", "energy_above_hull_meV_per_atom": 166, "magnetic_order": "none"}, "notes_on_the_results": {"notes": ["Every transition is moved up by 1.18 eV, which makes the least direct gap 7.64 eV, as in HSE06. That is also its band gap, to within 0.02 eV.", "The transition across r²SCAN+rVV10's least direct gap, at the zone-boundary point k = (0.5, 0.5, 0), is weak: its Kane energy 2|p|²/m is 0.16 eV, as a mean over polarisations. The first transition at that point whose mean Kane energy is 1 eV or more lies 1.16 eV higher.", "The polarisations' onsets lie close together: their spread, from where one reaches 1 per μm to where all do, is 0.07 eV.", "Up to 15 eV, the mean ε₂, smoothed by 0.1 eV, has a peak of 3.5 at 9.8 eV.", "The remaining notes are on the crystal's structure and ground state.", "The crystal's relaxation moved far from the starting structure.", "Its volume ends 10% smaller than in the measured structure from which it began. The calculation leaves out thermal and zero-point expansion."]}, "run_times": {"this_property": ["HSE06 single point with band energies (48 atoms, 18 k-points, bands at 7 k-points): 34 s on 16 vCPUs (AMD EPYC).", "r²SCAN+rVV10 single point with independent-particle optics (48 atoms, 64 k-points, 155 bands, k·p interpolation between the k-points): 30 s on 16 vCPUs (AMD EPYC).", "r²SCAN+rVV10 single point with independent-particle optics (48 atoms, 64 k-points, 1 k-point for the optics, 76 empty bands): 28 s on 16 vCPUs (AMD EPYC).", "Together these used 25 vCPU-minutes."]}}